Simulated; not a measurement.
{"formula": "Mg3FeAl8Si10O36", "space_group": "C2", "property": "band gap", "method": {"name": "HSE06, without phonons or spin–orbit coupling", "program": "dft", "known_error": "In our tests on 44 magnetic insulators of 3d metals, HSE06 missed the measured gap, mostly an edge of absorption, by 0.7 eV on average, and was usually too wide."}, "notes": ["Excitations within a partly filled d shell can absorb light far below this gap.", "Coordinates of k are in the reciprocal axes of the conventional cell.", "The remaining notes are on the crystal's structure and ground state.", "r²SCAN+U can choose the wrong magnetic order, or give one to a crystal that really has none."], "caution": "The crystal's structure or ground state is in some doubt; see the notes after the results.", "structure": {"cell": {"a": 9.755, "b": 17.137, "c": 9.352, "beta": 89.9}, "sites": [["Mg", "2a", 0, 0.0002, 0], ["Mg", "2a", 0, 0.3251, 0], ["Mg", "2b", 0, 0.3253, 0.5], ["Fe", "2b", 0, -0.0002, 0.5], ["Al", "4c", 0.1917, 0.2133, 0.7506], ["Al", "4c", 0.1923, 0.1122, 0.2495], ["Al", "4c", 0.247, 0.412, 0.5005], ["Al", "4c", 0.2508, 0.4122, 1.0003], ["Si", "2a", 0, 0.1627, 0], ["Si", "2b", 0, 0.1645, 0.5], ["Si", "4c", 0.0789, 0.4699, 0.7518], ["Si", "4c", 0.0779, 0.8543, 0.2496], ["Si", "4c", 0.236, 0.5274, 0.2486], ["Si", "4c", 0.2378, 0.7979, 0.7497], ["O", "4c", 0.0773, 0.4998, 0.2438], ["O", "4c", 0.0803, 0.8278, 0.7485], ["O", "4c", 0.0831, 0.1004, 0.0993], ["O", "4c", 0.083, 0.2263, 0.6002], ["O", "4c", 0.0838, 0.2252, 0.9016], ["O", "4c", 0.0864, 0.1026, 0.4031], ["O", "4c", 0.1006, 0.415, 0.61], ["O", "4c", 0.1039, 0.4147, 0.8922], ["O", "4c", 0.1023, 0.9097, 0.1091], ["O", "4c", 0.1055, 0.9073, 0.3928], ["O", "4c", 0.1876, 0.539, 0.7502], ["O", "4c", 0.1835, 0.7838, 0.2473], ["O", "4c", 0.1895, 0.3362, 0.1089], ["O", "4c", 0.188, 0.3354, 0.392], ["O", "4c", 0.1889, 0.9888, 0.8917], ["O", "4c", 0.1972, 0.9887, 0.6077], ["O", "4c", 0.2514, 0.6189, 0.2497], ["O", "4c", 0.2478, 0.706, 0.7515]], "relaxed_in": "r²SCAN+U (U = 2.5 eV on Fe)", "starting_structure": "a calculated one from the Materials Project"}, "values": {"band_gap_eV": 4.23, "gap_type": "direct", "valence_top_at": "Γ", "conduction_bottom_at": "Γ", "least_direct_gap_eV": 4.23, "sizes_of_the_largest_moments_within_atomic_spheres_μB": {"Fe": 3.52}}, "ground_state": {"method": "r²SCAN+U", "program": "dft", "energy_above_hull_meV_per_atom": 3, "band_gap_eV": 3.51, "magnetic_order": "ferromagnetic", "kind_of_order_is_decided_in_this_method": false}, "notes_on_the_results": {"notes": ["Both edges belong to the minority spin.", "The valence bands are as high at the zone-boundary point k = (0.5, 0.5, 0.5), to within 0.01 eV.", "The remaining notes are on the crystal's structure and ground state.", "The magnetic order is undecided, since the lowest states are too close to rank with confidence. The spins lie 9.4 Å or more apart and hardly couple, so they would be paramagnetic at all but the lowest temperatures."]}, "run_times": {"this_property": ["HSE06 single point with band energies (58 atoms, 8 k-points, bands at 2 k-points, spin-polarised): 1.8 min on 32 vCPUs (AMD EPYC)."]}}